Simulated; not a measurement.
{"formula": "Os", "space_group": "P6_3/mmc", "property": "the elastic constants, and the bulk, shear and Young's moduli", "method": {"name": "small strains, starting from the crystal as relaxed in RPBE", "program": "our DFT code", "run_in": "RPBE", "as_run": ["Our DFT code strained the relaxed crystal, in RPBE."], "in_general": "The cell is strained slightly along each independent direction, its atoms are relaxed, and the elastic constants are read from the stresses, in the ground state's own method and magnetic order. The moduli are Hill's means for a dense polycrystal at 0 K. They say how a perfect crystal gives at first, and nothing of when it yields or breaks. Our DFT code, VASP or ABINIT gives the forces and stresses, and our own scripts fit the constants to them. Outside our DFT code they also relax the atoms, and they correct VASP's stress for its cutoff."}, "notes": ["Our DFT code strained the relaxed crystal, in RPBE."], "structure": {"cell": {"a": 2.764, "c": 4.36}, "sites": [["Os", "2c", "1/3", "2/3", 0.25]], "relaxed_in": "RPBE", "starting_structure": "a measured one from the Crystallography Open Database"}, "values": {"bulk_modulus_in_GPa": 386, "shear_modulus_in_GPa": 255, "Young's_modulus_in_GPa": 626}, "notes_on_the_results": {"notes": ["Elastic constants in GPa (atoms relaxed under strains of about 2%, x along a and y in the plane of a and b): C₁₁ = 710, C₁₂ = 213, C₁₃ = 208, C₃₃ = 798, C₄₄ = 249.", "A polycrystal, by Hill's mean: bulk modulus 386 GPa, shear modulus 255 GPa, Young's modulus 626 GPa, Poisson's ratio 0.23."]}, "run_times": {"this_calculation": ["Our DFT code, RPBE relaxation in a fixed cell for the elastic constants, 2 runs (2 atoms, 15,979 k-points, 1 step): 11 to 12 s each on 4 vCPUs (Intel Xeon).", "Our DFT code, RPBE relaxation in a fixed cell for the elastic constants, 2 runs (2 atoms, 15,979 k-points, 3 steps): 13 to 27 s each on 16 vCPUs.", "Together these used 12 vCPU-minutes."]}}